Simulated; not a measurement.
{"formula": "Gd2MoO3(SeO3)3", "space_group": "P-1", "property": "magnetic ordering temperature, exchange couplings and magnons", "method": {"name": "r²SCAN fit to collinear orders' energies, with a classical Monte Carlo", "program": "The DFT code and UppASD 6.0.2", "known_error": "Our tests had too few crystals with such spins to give its error."}, "notes": ["These values belong to the calculated collinear order, which may well not be the real one, and another order would have others.", "The couplings are from the energies of collinear orders, with the relaxed crystal held. 14 runs were made, in cells of up to 72 atoms. The k-meshes have 12 to 24 points.", "The Curie–Weiss temperature is much rougher than an ordering temperature, and can have the wrong sign where couplings compete.", "A coupling's neighbours are the number of such pairs that an atom of its first site has, on average.", "With the same couplings, quantum spins S would have mean-field and Curie–Weiss temperatures (S + 1)/S times as large as these classical ones.", "The model leaves out the spins' dipolar energy, which matters where they order at a few kelvin.", "An element's sites are numbered as they come in the structure.", "The remaining notes are on the crystal's structure and ground state.", "In a wide-gap oxide of Ti, V, Nb, Ta, Mo or W, the gap in r²SCAN is typically 0 to 15% below the measured edge of absorption, by our tests.", "r²SCAN can choose the wrong magnetic order, or give one to a crystal that really has none."], "caution": "Some of these results are doubtful; see the notes after them.", "structure": {"cell": {"a": 6.574, "b": 7.137, "c": 10.891, "alpha": 85.13, "beta": 73.03, "gamma": 86.4}, "sites": [["Gd", "2i", 0.2043, 0.1802, 0.1668], ["Gd", "2i", 0.2684, 0.3601, 0.4897], ["Mo", "2i", 0.2787, 0.1093, 0.7927], ["Se", "2i", 0.2016, 0.6602, 0.2168], ["Se", "2i", 0.2116, 0.8601, 0.5078], ["Se", "2i", 0.3398, 0.6411, 0.8592], ["O", "2i", 0.0393, 0.1901, 0.3933], ["O", "2i", 0.0573, 0.8694, 0.1972], ["O", "2i", 0.0835, 0.601, 0.3803], ["O", "2i", 0.1005, 0.4997, 0.15], ["O", "2i", 0.1788, 0.8315, 0.8208], ["O", "2i", 0.2139, 0.1682, 0.9517], ["O", "2i", 0.2808, 0.0364, 0.5842], ["O", "2i", 0.307, 0.3254, 0.7008], ["O", "2i", 0.3557, 0.6638, 0.5416], ["O", "2i", 0.4306, 0.3457, 0.2677], ["O", "2i", 0.4444, 0.7326, 0.9629], ["O", "2i", 0.455, 0.9735, 0.2345]], "relaxed_in": "r²SCAN", "starting_structure": "a measured one from the Crystallography Open Database"}, "values": {"neel_temperature_K": null, "mean_field_temperature_K": 2.3, "curie_weiss_temperature_K": -1.3, "model_keeps_the_order": true, "magnon_bandwidth_meV": 0.18, "fastest_magnon_speed_km_per_s": 0.014, "mean_spins_with_what_they_induce_μB": {"Gd1": 7.0, "Gd2": 7.0}, "chief_couplings": [{"pair": "Gd2–Gd2", "distance_Å": 3.81, "neighbours": 1, "spins": "opposed", "J_meV": -0.35}, {"pair": "Gd2–Gd2", "distance_Å": 3.9, "neighbours": 1, "spins": "opposed", "J_meV": -0.26}, {"pair": "Gd1–Gd2", "distance_Å": 3.99, "neighbours": 1, "spins": "opposed", "J_meV": -0.03}]}, "ground_state": {"method": "r²SCAN", "program": "dft", "energy_above_hull_meV_per_atom": 0, "magnetic_order": "antiferromagnetic", "kind_of_order_is_decided_in_this_method": false}, "notes_on_the_results": {"notes": ["They are fitted to E = −Σ J e·e over pairs of unit vectors, so a positive J favours parallel spins. There are 7 couplings, out to 5.8 Å, which take in those of longer bonds. Of the couplings, 4 are too small to tell from none, and taken as none. The fit misses the energies by 0.01 meV per spin, where those energies span 0.34 meV per spin.", "All of one atom's couplings add up to: Gd1 +0.03, Gd2 +0.64 meV. In such a sum each counts as positive where it favours this order. In the model, parallel spins lie 0.33 meV per spin above this order, with the structure held.", "In the model this order is stable against every small turn, so no spiral, canting or other order lies lower.", "In a classical Monte Carlo (UppASD) it orders at 0.09 K, against 2.3 K in mean field. Its couplings of over a twentieth of the strongest join the spins only into chains. The Monte Carlo's figure then rests on what little holds the order together, and on the shape of the sample that was simulated, so it isn't given as a value. Whether and where the real crystal orders would also depend on quantum fluctuations and on the anisotropy, which is left out.", "The magnons are from linear spin-wave theory without anisotropy. The long waves' speed in the slowest direction couldn't be settled.", "The remaining notes are on the crystal's structure and ground state.", "The magnetic order is undecided, since the lowest states are too close to rank with confidence."]}, "run_times": {"this_property": ["r²SCAN single point, 14 runs (spin-polarised): from 21 s (36 atoms, 24 k-points) to 53 s (72 atoms, 18 k-points) on 16 vCPUs (AMD EPYC), summing to 8.9 min.", "UppASD, classical Heisenberg Monte Carlo temperature scan with the model's ground state and spin waves (4 spins and 4 couplings per cell, supercells of some thousands of spins): 16 s on 16 vCPUs (AMD EPYC).", "Together these used 2.5 vCPU-hours."]}}